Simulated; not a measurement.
{"formula": "KCeCuTe3", "space_group": "Cmcm", "property": "refractive index and optical absorption", "method": {"name": "r²SCAN+rVV10 by independent particles, moved to HSE06's gap, without excitons, local fields, phonons or spin–orbit coupling", "program": "dft", "known_error": "In our tests on 54 crystals with direct gaps over 1.2 eV, it missed the refractive index measured below the gap by 3% on average, while Abbe numbers were about a quarter too high, and absorption near the edge was often only half the measured."}, "notes": ["The onsets share the error of HSE06's gap. In our three tests on gaps that end in an empty f level, HSE06 without spin–orbit coupling lay 0 to 1.1 eV above the measured optical gap.", "The remaining notes are on the crystal's structure and ground state.", "r²SCAN leaves the 4f electron of trivalent Ce at the Fermi level, which can make an insulator a metal. A partly filled 4f shell has several states in r²SCAN, and a calculation can end in one that is up to 0.1 eV per atom above the lowest.", "r²SCAN+rVV10 puts Cu's and Ag's filled d levels too high, so such a compound's gap is typically 0.6 to 1.1 eV too narrow, and can close."], "caution": "Some of these results are doubtful; see the notes after them.", "values": {"refractive_index_at_long_wavelengths": 2.95, "electronic_permittivity": 8.69, "refractive_index_at_589_nm": 3.39, "refractive_index_at_589_nm_by_polarisation": {"along a": 3.77, "along b": 3.01, "along c": 3.49}, "birefringence_at_long_wavelengths": 0.507, "birefringence_at_589_nm": 0.762, "abbe_number": null, "onset_of_direct_absorption_at_1_per_μm_eV": 1.52, "onset_above_band_gap_eV": 0.36, "onset_of_direct_absorption_at_10_per_μm_eV": 1.74, "direct_absorption_at_589_nm_per_μm": 38, "efficiency_of_an_ideal_solar_cell_0.5_μm_thick_by_direct_absorption_percent": 22.8}, "structure": {"cell": {"a": 4.361, "b": 15.228, "c": 11.458}, "sites": [["K", "4c", 0, 0.2529, 0.25], ["Ce", "4a", 0, 0, 0], ["Cu", "4c", 0, 0.5325, 0.25], ["Te", "4c", 0, 0.9318, 0.25], ["Te", "8f", 0, 0.3667, 0.566]], "relaxed_in": "r²SCAN+rVV10", "starting_structure": "a guess, made by putting other elements into another crystal's structure, and relaxing or resizing it with learned potentials"}, "ground_state": {"method": "r²SCAN+rVV10", "program": "dft", "energy_above_hull_meV_per_atom": 18, "magnetic_order": "none"}, "notes_on_the_results": {"notes": ["Every transition is moved up by 0.80 eV, which makes the least direct gap 1.37 eV, as in HSE06. The band gap in HSE06 is 1.16 eV, and without phonons nothing is absorbed between the two.", "The transition across r²SCAN+rVV10's least direct gap, at Γ, is forbidden or nearly so: its Kane energy 2|p|²/m is under 0.01 eV. The first transition at that point whose mean Kane energy is 1 eV or more lies 2.06 eV higher.", "Some polarisation reaches 1 per μm at 1.50 eV, and at 1.59 eV all of them do, a spread of 0.09 eV. By axis, it is first reached at 1.50 eV along a, 1.59 eV along b and 1.51 eV along c.", "Up to 8 eV, the mean ε₂, smoothed by 0.1 eV, has peaks of 10 at 2.1 eV, 9.8 at 4.1 eV and 7.9 at 6.4 eV.", "Light of 589 nm lies above the direct gap, so the index there is the real part of a complex one, which we haven't tested and which can change fast with the wavelength. The mean index doesn't rise from 656 nm to 486, where it is 3.86 and 2.40, so it has no Abbe number.", "Sunlight (AM1.5G) offers 42.1 mA/cm² above the band gap of 1.16 eV, of which a film 500 nm thick on a mirror, with no reflection at its front, absorbs 29.0 by direct transitions. With only the radiative loss of a perfect absorber with that gap, a film's efficiency would be 22.8%. That is as uncertain as the absorption near the edge.", "The shift exceeds the gap that it corrects, so the strength of the absorption near the edge is uncertain. If p, d or f levels of Te form a band edge, spin–orbit coupling mixes them, which can brighten a weak or forbidden transition, though not one that parity forbids, and can shrink the spread between polarisations. r²SCAN+rVV10 misplaces the f levels of Ce, so the transitions from or to them are unreliable.", "Spin–orbit coupling, which is left out, narrows the least direct gap by 0.21 eV, and may move the onsets by as much.", "The remaining notes are on the crystal's structure and ground state.", "Its Ce comes out tetravalent, with no moment, which is doubtful in a compound without N, O, F or Cl: in our tests Ce was trivalent in all 30 such compounds that had a gap and a measured structure, though most of their formulas ask for that. So the real crystal, if it exists, may have moments on Ce, and then a narrower gap or none, whatever the method's usual error."]}, "run_times": {"this_property": ["HSE06 single point with band energies (12 atoms, 48 k-points, bands at 2 k-points): 6.0 min on 16 vCPUs (Intel Xeon).", "r²SCAN+rVV10 single point with independent-particle optics (12 atoms, 96 k-points, 179 bands, k·p interpolation between the k-points): 2.4 min on 4 vCPUs (AMD EPYC).", "r²SCAN+rVV10 single point with independent-particle optics (12 atoms, 96 k-points, 1 k-point for the optics, 44 empty bands): 74 s on 4 vCPUs (AMD EPYC).", "Together these used 1.9 vCPU-hours."]}}